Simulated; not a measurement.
{"formula": "Gd4Mo4O11", "space_group": "Pbam", "property": "orbital make-up of the electronic states", "method": {"name": "r²SCAN+U (U = 2.7 eV on Mo), with Löwdin's projections of the states", "program": "our DFT code", "known_error": "In our tests on eleven compounds of Cr to Ni, VASP's U, which acts on other orbitals than our DFT code's, gave the d states 1 to 9 points more of the valence edge, in one made the lowest empty state another band's, and moved the d states' centre up by up to 0.4 eV and the anion's p down by up to 0.6 in the five where those were compared, while another choice of orbitals often changes a share by 10 to 60% of itself."}, "notes": ["Our DFT code projects the states on free atoms' orbitals, made orthogonal by Löwdin's method, and our own script averages over energy, so counts and shares are approximate.", "A shell's centre is the mean energy of the middle 80% of its filled states, over all its element's atoms, and its marks are the means around their 10% and 90% points. Its count includes its share of the bonds, so a formally empty shell has one too.", "What a shell has below the lowest energy that is counted, as in the 2s bands of N, O and F, is left out, so its count can be short.", "r²SCAN puts Gd's filled 4f states about 3 eV too high, and its empty ones too low.", "Energies are from the valence-band top, and states are counted down to −12 eV. A shell may have gaps between its marks, so its centre is a mean and needn't be a level. Weight in a distant band can pull a mark far out, and the centre too.", "The U lowers the filled states of the shell that it acts on and raises the empty ones, so these figures depend on its size.", "The shares of the highest filled and the lowest empty state are means over any states that are degenerate with them. Those within 0.3 eV can differ, since a flatter band nearby can outweigh that state.", "The rest of the states lies in shells that aren't named, such as most elements' outer s, or in no orbital, as between the atoms. Most metals' empty p shells aren't projected on, so their neighbours' counts and shares take in part of that weight.", "The d shell of Gd is wide enough to take in part of the neighbours' states, so its weight in the filled states can be too high.", "These states are calculated without spin–orbit coupling, which would split Gd 4f.", "The remaining notes are on the crystal's structure and ground state.", "The gap in r²SCAN+U may be too narrow, but a U on Mo or W can also open a gap in a crystal that is really a metal.", "r²SCAN+U can choose the wrong magnetic order, or give one to a crystal that really has none."], "caution": "The crystal's structure or ground state is in some doubt; see the notes after the results.", "structure": {"cell": {"a": 10.895, "b": 16.175, "c": 5.854}, "sites": [["Gd", "4g", 0.0821, 0.0975, 0], ["Gd", "4g", 0.179, 0.7755, 0], ["Gd", "4h", 0.1026, 0.2365, 0.5], ["Gd", "4h", 0.1134, 0.9209, 0.5], ["Mo", "4g", 0.0988, 0.4278, 0], ["Mo", "4h", 0.0938, 0.4335, 0.5], ["Mo", "8i", 0.1363, 0.5877, 0.2513], ["O", "4e", 0, 0, 0.2533], ["O", "4g", 0.0463, 0.6578, 0], ["O", "4g", 0.2334, 0.5203, 0], ["O", "4h", 0.0415, 0.6559, 0.5], ["O", "4h", 0.2339, 0.521, 0.5], ["O", "8i", 0.0343, 0.8267, 0.2514], ["O", "8i", 0.1928, 0.3609, 0.259], ["O", "8i", 0.2292, 0.174, 0.2383]], "relaxed_in": "r²SCAN+U (U = 2.7 eV on Mo)", "starting_structure": "a measured one from the Crystallography Open Database"}, "values": {"filled_shells": {"Gd 5d": {"electrons_per_atom": 1.2, "centre_eV": -3.68, "lower_mark_eV": -5.4, "upper_mark_eV": -2.0}, "Gd 4f": {"electrons_per_atom": 7.1, "centre_eV": -3.46, "lower_mark_eV": -4.0, "upper_mark_eV": -2.7}, "Mo 4d": {"electrons_per_atom": 4.3, "centre_eV": -3.21, "lower_mark_eV": -6.1, "upper_mark_eV": -0.6}, "O 2p": {"electrons_per_atom": 4.9, "centre_eV": -3.64, "lower_mark_eV": -5.7, "upper_mark_eV": -1.6}}, "shares_within_0.3_eV_of_the_valence_band_top_percent": {"Mo 4d": 66, "O 2p": 29, "Gd 5d": 1, "Gd 4f": 1, "the rest": 4}, "shares_within_0.3_eV_of_the_conduction_band_bottom_percent": {"Mo 4d": 79, "O 2p": 13, "Gd 5d": 2, "Gd 4f": 1, "the rest": 6}, "shares_of_the_highest_filled_state_percent": {"Mo 4d": 64, "O 2p": 31, "Gd 5d": 1, "Gd 4f": 1, "the rest": 3}, "shares_of_the_lowest_empty_state_percent": {"Mo 4d": 80, "O 2p": 13, "Gd 5d": 2, "the rest": 5}}, "ground_state": {"method": "r²SCAN+U", "program": "our DFT code", "energy_above_hull_meV_per_atom": 112, "magnetic_order": "antiferromagnetic"}, "notes_on_the_results": {"notes": ["The remaining notes are on the crystal's structure and ground state.", "The lowest calculated mixture of competing phases rests on the fitted energy of Mo, with which that metal's compounds are usually off by 0.1 eV for each of its atoms, and seldom by over 0.3. Alloys and other metal-rich compounds of Mo are left out in r²SCAN+U, and one of them might lower the mixture.", "In its magnetic order, a distortion shifts atoms by up to 0.04 Å, which is averaged out in the structure that is given.", "The electrons with a U may settle in several states, and this is the lowest that a search found in this cell.", "A U works against bonds between atoms of Mo or W, and favours moments in their place: in our tests with r²SCAN, it removed the pairs of MoO₂'s measured structure, and took the real La₂Mo₂O₇ from 9 to 67 meV per atom above the hull. Here such atoms have moments and lie near enough to bond, so those moments, the structure and any gap may be false, and the crystal may seem more stable than it is."]}, "run_times": {"this_property": ["Our DFT code, r²SCAN+U single point with density of states (76 atoms, 45 k-points, 200-point k-mesh for the density of states, spin-polarised): 51 min on 32 vCPUs (AMD EPYC)."]}}